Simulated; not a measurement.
{"formula": "Ba4CuZn3", "space_group": "Pmm2", "property": "orbital make-up of the electronic states", "method": {"name": "r²SCAN, with Löwdin's projections of the states", "program": "our DFT code", "known_error": "In our tests on 61 crystals, our DFT code and VASP agreed within 0.05 eV on a centre and 1 point on a share nine times in ten, but another choice of orbitals often changes a share by 10 to 60% of itself, and typically moves a centre by 0.1 eV, or by 0.3 for an early metal's d and 0.7 for a metal's p."}, "notes": ["Our DFT code projects the states on free atoms' orbitals, made orthogonal by Löwdin's method, and our own script averages over energy, so counts and shares are approximate.", "A shell's centre is the mean energy of the middle 80% of its filled states, over all its element's atoms, and its marks are the means around their 10% and 90% points. Its count includes its share of the bonds, so a formally empty shell has one too.", "In our tests against measurement (in arXiv:1505.05245 and arXiv:2007.11150), r²SCAN put the d states of Zn and Cd 1.6 to 3.2 eV too high.", "Energies are from the Fermi level, and states are counted down to −12 eV, or −17 for Ba 5p and Zn 3d. A shell may have gaps between its marks, so its centre is a mean and needn't be a level. Weight in a distant band can pull a mark far out, and the centre too.", "Densities of states are of both spins, and are converged to about 5%, except beside narrow peaks and in dips. Those at the Fermi level are averaged over about 0.1 eV, so beside a steep edge they take in its tail.", "The rest of the states lies in shells that aren't named, such as most elements' outer s, or in no orbital, as between the atoms. Most metals' empty p shells aren't projected on, so their neighbours' counts and shares take in part of that weight.", "The empty d shell of Ba is projected on for the shares, and not for the counts.", "The d shell of Ba is wide enough to take in part of the neighbours' states, so its weight at the Fermi level can be too high.", "These states are calculated without spin–orbit coupling, which would split Ba 5p."], "structure": {"cell": {"a": 4.591, "b": 5.226, "c": 11.377}, "sites": [["Ba", "1a", 0, 0, 0], ["Ba", "1b", 0, 0.5, 0.4879], ["Ba", "1c", 0.5, 0, 0.6972], ["Ba", "1d", 0.5, 0.5, 0.1941], ["Cu", "1a", 0, 0, 0.3007], ["Zn", "1b", 0, 0.5, 0.8014], ["Zn", "1c", 0.5, 0, 0.3837], ["Zn", "1d", 0.5, 0.5, 0.8915]], "relaxed_in": "r²SCAN", "starting_structure": "a calculated one from the Alexandria database"}, "values": {"filled_shells": {"Ba 5p": {"electrons_per_atom": 6.0, "centre_eV": -14.31, "lower_mark_eV": -14.6, "upper_mark_eV": -14.1}, "Cu 3d": {"electrons_per_atom": 9.9, "centre_eV": -2.74, "lower_mark_eV": -2.9, "upper_mark_eV": -2.5}, "Zn 3d": {"electrons_per_atom": 10.0, "centre_eV": -7.17, "lower_mark_eV": -7.5, "upper_mark_eV": -6.9}}, "states_at_the_fermi_level_per_eV_per_atom": 1.03, "mean_states_per_eV_per_atom_in_ranges_from_the_fermi_level": {"−1.5 to 0 eV": 0.58, "−0.3 to 0 eV": 1.05, "0 to 0.3 eV": 0.8, "0 to 1.5 eV": 1.02}, "shares_at_the_fermi_level_percent": {"Ba 5d": 69, "Cu 3d": 1, "the rest": 30}, "states_at_the_fermi_level_per_eV_per_atom_of_its_element": {"Ba 5d": 1.4, "Cu 3d": 0.1, "Zn 3d": 0.008}}, "ground_state": {"method": "r²SCAN", "program": "our DFT code", "energy_above_hull_meV_per_atom": 38, "magnetic_order": "none"}, "notes_on_the_results": {"notes": ["Within 1.5 eV of the Fermi level the density of states, per eV and atom and averaged over about 0.1 eV, is highest (1.49) at +1.30 eV. Within 1.5 eV of the Fermi level it is lowest (0.082) at −1.45 eV."]}, "run_times": {"this_property": ["Our DFT code, r²SCAN single point with density of states, 2 runs (8 atoms, 168 k-points, 1,092-point k-mesh for the density of states): 46 to 51 s each on 16 vCPUs (AMD EPYC).", "Of these, the runs added for the analysis of the shells (methods run: r²SCAN) used 12 vCPU-minutes.", "Of these, the runs added for the analysis of the Fermi level (methods run: r²SCAN) used 14 vCPU-minutes.", "A calculation may also rest on runs that weren't added for it."]}}